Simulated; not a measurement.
{"formula": "In2Ga2Sn", "space_group": "C2/m", "property": "electric field gradients and quadrupole couplings", "method": {"name": "r²SCAN", "program": "dft", "known_error": "In our tests on 74 crystals, 83 quadrupole couplings of various elements lay typically 10% from the measured ones, and within 25% four times in five, though small ones can be far off."}, "notes": ["The gradients are for atoms at rest. Vzz is the tensor's principal value of largest size. A coupling is the size of eQVzz/h, for the isotope's tabulated quadrupole moment Q (Stone, IAEA, INDC(NDS)-0833, 2021). A site's number counts its element's sites in the structure's order.", "Spin–orbit coupling is left out, which can move the gradients at and beside In and Sn. In our tests it moved some heavy elements' by next to nothing, and Bi's in Bi₂Se₃ by over half.", "The remaining notes are on the crystal's structure and ground state.", "r²SCAN puts grey tin, the reference for Sn, about 0.1 eV per atom too far below white tin, the metal (against the real difference in Mehl et al., arXiv:2010.07168). So a metal's formation energy can be about 0.1 eV too high for each Sn atom, as our fit to measured intermetallics also finds, with a wide scatter. That changes its energy above the hull only where elemental Sn is a competing phase."], "caution": "Some of these results are doubtful; see the notes after them.", "structure": {"cell": {"a": 12.08, "b": 4.721, "c": 9.739, "beta": 119.54}, "sites": [["In", "4i", 0.0988, 0, 0.4013], ["In", "4i", 0.3634, 0, 0.8073], ["Ga", "4i", 0.0653, 0, 0.9258], ["Ga", "4i", 0.3231, 0, 0.0853], ["Sn", "4i", 0.3561, 0, 0.3878]], "relaxed_in": "r²SCAN", "starting_structure": "a calculated one from the Alexandria database"}, "values": {"sites": {"In1": {"Vzz_1e21_V_per_m2": 10.3, "asymmetry": 0.85, "isotope": "115In", "quadrupole_coupling_size_MHz": 192, "highest_NQR_line_MHz": 30.0}, "In2": {"Vzz_1e21_V_per_m2": 2.13, "asymmetry": 0.61, "isotope": "115In", "quadrupole_coupling_size_MHz": 39.8, "highest_NQR_line_MHz": 6.43}, "Ga1": {"Vzz_1e21_V_per_m2": -3.81, "asymmetry": 0.43, "Vzz_axis": "at 13° to its shortest bond (to Ga)", "isotope": "69Ga", "quadrupole_coupling_size_MHz": 15.8, "highest_NQR_line_MHz": 8.12}, "Ga2": {"Vzz_1e21_V_per_m2": -1.97, "asymmetry": 0.26, "Vzz_axis": "along its bonds to In and Sn", "isotope": "69Ga", "quadrupole_coupling_size_MHz": 8.14, "highest_NQR_line_MHz": 4.12}, "Sn": {"Vzz_1e21_V_per_m2": -7.54, "asymmetry": 0.33}}}, "ground_state": {"method": "r²SCAN", "program": "dft", "energy_above_hull_meV_per_atom": 67, "magnetic_order": "none"}, "notes_on_the_results": {"notes": ["By Löwdin's projections, Ga1's p orbital along the axis of Vzz holds 0.71 electrons, and the two across it 0.67 each on average; Ga2's p orbital along the axis of Vzz holds 0.69 electrons, and the two across it 0.61 each on average. These counts move charge from anions to cations, so they compare only between sites with like neighbours, and to about 0.03 electron. In our tests an imbalance of under 0.2 electron followed the gradient poorly.", "At In1, In2 and Sn, a coarser mesh of k-points may change the gradient by up to a quarter, or by 0.04 × 10²¹ V/m² where it is small.", "Where the asymmetry is near 1, Vzz's sign and axis say little.", "The remaining notes are on the crystal's structure and ground state.", "The crystal's relaxation moved far from the starting structure."]}, "run_times": {"this_property": ["r²SCAN single point with electric field gradients, 2 runs (10 atoms): 23 s (810 k-points) and 36 s (1,728 k-points) on 16 vCPUs (AMD EPYC).", "r²SCAN single point (10 atoms, 384 k-points): 17 s on 16 vCPUs (AMD EPYC).", "Together these used 20 vCPU-minutes."]}}